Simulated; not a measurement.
{"formula": "CuNbS3", "space_group": "Pnma", "property": "point defect", "of": {"defect": "Ti on Nb's site"}, "method": {"name": "r²SCAN supercell at one k-point, searched from several starting structures in PBEsol, corrected for its size, and set against HSE06's band edges", "program": "VASP 6.6.1, with our DFT code for the band edges and the permittivity, and pydefect 0.10.1 for the correction", "known_error": "Twenty-four acceptors' levels were 0.26 eV from measured ones on average, and mostly too deep; formation energies were 0.5 eV off for Schottky and Frenkel pairs, nearly all in halides, and a like calculation of neutral oxygen vacancies was 0.8 eV off."}, "notes": ["Where Ti has a partly filled d or f shell, its levels are less sure, since r²SCAN misplaces such a shell.", "Only the nearest neighbours are listed, so longer bonds may be left out.", "The remaining notes are on the crystal's structure and ground state.", "r²SCAN puts Cu's and Ag's filled d levels too high, so such a compound's gap is typically 0.6 to 1.1 eV too narrow, and can close."], "caution": "Some of these results are doubtful; see the notes after them.", "values": {"host_band_gap_eV": 1.01, "stable_charges": [0, -1], "transition_levels": [{"charges": "0/-1", "above_valence_band_eV": 0.04, "below_conduction_band_eV": 0.97, "kind": "shallow acceptor"}], "formation_energy_with_fermi_level_at_valence_band_top_eV": {"+1": 0.84, "0": 0.75, "-1": 0.79}, "formation_energy_with_fermi_level_in_mid_gap_eV": 0.28, "growth_for_these_energies": {"favours_the_defect": "most", "chemical_potentials_from_elements_at_0_K_eV": {"Ti": -4.42, "Nb": -3.78}, "in_equilibrium_with": ["solid Cu₃NbS₄ from the Materials Project", "solid TiS₂ from the Materials Project", "solid TiS₃ from the Materials Project"]}}, "structure": {"cell": {"a": 9.542, "b": 3.512, "c": 11.926}, "sites": [["Cu", "4c", 0.2287, 0.25, 0.2132], ["Nb", "4c", 0.3944, 0.25, 0.8657], ["S", "4c", 0.277, 0.25, 0.3988], ["S", "4c", 0.4182, 0.25, 0.0986], ["S", "4c", 0.4157, 0.25, 0.6748]], "relaxed_in": "r²SCAN", "starting_structure": "a calculated one from the Open Quantum Materials Database"}, "ground_state": {"method": "r²SCAN", "program": "our DFT code", "energy_above_hull_meV_per_atom": 0, "magnetic_order": "none"}, "notes_on_the_results": {"notes": ["Charges from +1 to −1 were calculated, in a supercell of 60 atoms whose images lie 9.5 Å apart. There, at one mean-value k-point, away from Γ, VASP relaxed ten defect structures with PBEsol, and then, with r²SCAN, the best at each charge that the defect held. A relaxation stops, often at its first step in the second functional, once it is predicted to gain under 4 meV more in the first or 8 meV in the second, and that gain is counted. One that runs out of steps may have up to 50 meV left. The size correction (after Kumagai and Oba) uses a static permittivity of 9 to 55 by axis, from our DFT code's perturbation theory with r²SCAN. That functional gives this crystal a direct gap of only 0.54 eV, so the permittivity is a rough one, from a coarse k-mesh that avoids the points of high symmetry.", "Aligned by the mean electrostatic potential, HSE06's valence-band top lies 0.43 eV below r²SCAN's, and its conduction-band bottom 0.09 eV above r²SCAN's, whose gap is 0.50 eV with the supercell's settings. Unless it is said below, a deep level stays put while those edges move, so its depth changes by that edge's shift.", "The level (0/−1) is shallow: no deeper state of its hole was found by a search that began in PBEsol, and a hydrogen-like model with a calculated band mass of 0.94 free-electron masses binds it by roughly 0.039 eV. No positive state was found to be stable in the gap (though the crossing (+1/−1) lies only 0.03 eV inside the valence band).", "At a charge of −1, it has 6 S at 2.25 to 2.78 Å and 2 Cu at 2.81 Å, where Nb had 6 S at 2.29 to 2.79 Å and 2 Cu at 2.79 Å.", "At a charge of +1 it or the atoms near it can rearrange, but the best such structure that was found misses being stable by 0.10 eV where it comes nearest: it has 6 S at 2.30 to 2.55 Å and 1 Cu at 2.98 Å, where Nb had 6 S at 2.29 to 2.79 Å and 2 Cu at 2.79 Å (of which 1 Cu is now 4.02 Å away), and lies 0.6 Å off the site, and one S atom has moved 0.8 Å towards the defect's site, and two S have formed a bond of 2.27 Å.", "With the Fermi level less than 0.23 eV below the conduction-band bottom its energy is below zero, so it would form until it had pushed the Fermi level back."]}, "run_times": {"this_property": ["Our DFT code, r²SCAN single point (20 atoms, 24 k-points): 18 s on 4 vCPUs (Intel Xeon).", "Our DFT code, HSE06 single point with band energies (20 atoms, 48 k-points, bands at 3 k-points): 2.5 min on 32 vCPUs (Intel Xeon).", "Our DFT code, r²SCAN single point with band energies (20 atoms, 48 k-points, bands at 4 k-points): 21 s on 4 vCPUs (Intel Xeon).", "Our DFT code, r²SCAN DFPT permittivity and Born charges with their ground state (20 atoms, 24 k-points): 5.8 min on 16 vCPUs (Intel Xeon).", "Our DFT code, r²SCAN DFPT Γ-point phonons with their ground state (20 atoms, 24 k-points): 45 min on 16 vCPUs (Intel Xeon).", "pydefect, finite-size charge corrections, 11 runs: 2 to 4 s each on 4 vCPUs, summing to 24 s.", "Its runs, timed or not, include those on the perfect crystal, and any on an element, but not those behind its hull of competing phases."]}}